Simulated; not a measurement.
{"formula": "C6H20N2O8P2", "space_group": "P2_1/c", "property": "orbital make-up of the electronic states", "method": {"name": "r²SCAN+rVV10, with Löwdin's projections of the states", "program": "our DFT code", "known_error": "In our tests on 61 crystals, our DFT code and VASP agreed within 0.05 eV on a centre and 1 point on a share nine times in ten, but another choice of orbitals often changes a share by 10 to 60% of itself, and typically moves a centre by 0.1 eV, or by 0.3 for an early metal's d and 0.7 for a metal's p."}, "notes": ["Our DFT code projects the states on free atoms' orbitals, made orthogonal by Löwdin's method, and our own script averages over energy, so counts and shares are approximate.", "A shell's centre is the mean energy of the middle 80% of its filled states, over all its element's atoms, and its marks are the means around their 10% and 90% points. Its count includes its share of the bonds, so a formally empty shell has one too.", "What a shell has below the lowest energy that is counted, as in the 2s bands of N, O and F, is left out, so its count can be short.", "Energies are from the valence-band top, and states are counted down to −12 eV. A shell may have gaps between its marks, so its centre is a mean and needn't be a level. Weight in a distant band can pull a mark far out, and the centre too.", "The shares of the highest filled and the lowest empty state are means over any states that are degenerate with them. Those within 0.3 eV can differ, since a flatter band nearby can outweigh that state.", "The remaining notes are on the crystal's structure and ground state.", "In a crystal of molecules, the gap in r²SCAN+rVV10 was typically 35 to 45% narrower than by G₀W₀ in our tests."], "caution": "Some of these results are doubtful; see the notes after them.", "structure": {"cell": {"a": 6.224, "b": 8.496, "c": 11.682, "beta": 102.18}, "sites": [["C", "4e", 0.0029, 0.1069, 0.0967], ["C", "4e", 0.1738, 0.1206, 0.0216], ["C", "4e", 0.2128, 0.5402, 0.472], ["H", "4e", 0.0672, 0.0329, 0.1728], ["H", "4e", 0.1076, 0.1845, 0.6866], ["H", "4e", 0.108, 0.6615, 0.9257], ["H", "4e", 0.1152, 0.2043, 0.9503], ["H", "4e", 0.1454, 0.7461, 0.7999], ["H", "4e", 0.2802, 0.6206, 0.5439], ["H", "4e", 0.3277, 0.1677, 0.0732], ["H", "4e", 0.3305, 0.5302, 0.4152], ["H", "4e", 0.3204, 0.0397, 0.4265], ["H", "4e", 0.4945, 0.1585, 0.7542], ["P", "4e", 0.3977, 0.5687, 0.155], ["O", "4e", 0.2595, 0.5403, 0.0342], ["O", "4e", 0.3384, 0.7151, 0.2157], ["O", "4e", 0.3508, 0.078, 0.3492], ["O", "4e", 0.3715, 0.0757, 0.7364], ["N", "4e", 0.0377, 0.7349, 0.8565]], "relaxed_in": "r²SCAN+rVV10", "starting_structure": "a measured one from the Crystallography Open Database"}, "values": {"filled_shells": {"C 2p": {"electrons_per_atom": 3.0, "centre_eV": -3.7, "lower_mark_eV": -8.0, "upper_mark_eV": -1.2}, "H 1s": {"electrons_per_atom": 0.6, "centre_eV": -5.08, "lower_mark_eV": -8.9, "upper_mark_eV": -1.4}, "P 3p": {"electrons_per_atom": 1.1, "centre_eV": -5.02, "lower_mark_eV": -7.8, "upper_mark_eV": -2.2}, "O 2p": {"electrons_per_atom": 5.0, "centre_eV": -2.69, "lower_mark_eV": -7.3, "upper_mark_eV": -0.3}, "N 2p": {"electrons_per_atom": 3.9, "centre_eV": -6.31, "lower_mark_eV": -8.5, "upper_mark_eV": -2.6}}, "shares_within_0.3_eV_of_the_valence_band_top_percent": {"O 2p": 95, "C 2p": 1, "N 2p": 1, "H 1s": 1, "the rest": 1}, "shares_within_0.3_eV_of_the_conduction_band_bottom_percent": {"H 1s": 42, "C 2p": 7, "O 2p": 3, "N 2p": 1, "P 3p": 1, "the rest": 46}, "shares_of_the_highest_filled_state_percent": {"O 2p": 96, "N 2p": 1, "C 2p": 1, "H 1s": 1, "the rest": 1}, "shares_of_the_lowest_empty_state_percent": {"H 1s": 44, "C 2p": 6, "N 2p": 3, "O 2p": 2, "the rest": 46}}, "ground_state": {"method": "r²SCAN+rVV10", "program": "our DFT code", "energy_above_hull_meV_per_atom": 39, "magnetic_order": "none"}, "notes_on_the_results": {"notes": ["The rest of the states lies in shells that aren't named, such as most elements' outer s, or in no orbital, as between the atoms. At the conduction-band bottom it is so large that the named shells are a poor description."]}, "run_times": {"this_property": ["Our DFT code, r²SCAN+rVV10 single point with density of states (76 atoms, 36 k-points, 315-point k-mesh for the density of states): 67 s on 16 vCPUs (AMD EPYC)."]}}